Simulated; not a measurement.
{"formula": "Sr3Zn4Ge2", "space_group": "C2/m", "property": "electric field gradients and quadrupole couplings", "method": {"name": "r²SCAN", "program": "dft", "known_error": "In our tests on 74 crystals, 83 quadrupole couplings of various elements lay typically 10% from the measured ones, and within 25% four times in five, though small ones can be far off."}, "notes": ["The gradients are for atoms at rest. Vzz is the tensor's principal value of largest size. A coupling is the size of eQVzz/h, for the isotope's tabulated quadrupole moment Q (Stone, IAEA, INDC(NDS)-0833, 2021). A site's number counts its element's sites in the structure's order."], "caution": "Some of these results are doubtful; see the notes after them.", "structure": {"cell": {"a": 11.714, "b": 4.371, "c": 8.828, "beta": 101.79}, "sites": [["Sr", "2a", 0, 0, 0], ["Sr", "4i", 0.332, 0, 0.3385], ["Zn", "4i", 0.0512, 0, 0.3847], ["Zn", "4i", 0.2767, 0, 0.9386], ["Ge", "4i", 0.3903, 0, 0.7255]], "relaxed_in": "r²SCAN", "starting_structure": "a calculated one from the Alexandria database"}, "values": {"sites": {"Sr1": {"Vzz_1e21_V_per_m2": 1.83, "asymmetry": 0.79, "isotope": "87Sr", "quadrupole_coupling_size_MHz": 13.5, "highest_NQR_line_MHz": 2.13}, "Sr2": {"Vzz_1e21_V_per_m2": -0.9, "asymmetry": 0.94, "isotope": "87Sr", "quadrupole_coupling_size_MHz": 6.62, "highest_NQR_line_MHz": 1.02}, "Zn1": {"Vzz_1e21_V_per_m2": 9.99, "asymmetry": 0.09, "Vzz_axis": "at 89° to its shortest bond (to Ge)", "isotope": "67Zn", "quadrupole_coupling_size_MHz": 29.5, "highest_NQR_line_MHz": 8.83}, "Zn2": {"Vzz_1e21_V_per_m2": 8.12, "asymmetry": 0.6, "Vzz_axis": "at 89° to its shortest bond (to Ge)", "isotope": "67Zn", "quadrupole_coupling_size_MHz": 24.0, "highest_NQR_line_MHz": 6.77}, "Ge": {"Vzz_1e21_V_per_m2": 1.78, "asymmetry": 0.09, "isotope": "73Ge", "quadrupole_coupling_size_MHz": 8.45, "highest_NQR_line_MHz": 1.41}}}, "ground_state": {"method": "r²SCAN", "program": "dft", "energy_above_hull_meV_per_atom": 29, "magnetic_order": "none"}, "notes_on_the_results": {"notes": ["At Sr1, Sr2 and Ge, a coarser mesh of k-points may change the gradient by up to a quarter, or by 0.04 × 10²¹ V/m² where it is small.", "Where the asymmetry is near 1, Vzz's sign and axis say little."]}, "run_times": {"this_property": ["r²SCAN single point with electric field gradients, 2 runs (9 atoms): 19 s (800 k-points) and 38 s (1,920 k-points) on 16 vCPUs (AMD EPYC)."]}}